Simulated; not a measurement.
{"material": "amorphous As₂₇Ge₂₇S₂₆Se₂₀", "nominal_atomic_percent": {"As": 27.0, "Ge": 27.0, "S": 26.0, "Se": 20.0}, "how_its_cells_were_made": "A learned potential (a NEP) cooled 6 melts of about 100 atoms (starting temperature 1200 K) at 0.7 K/ps, under 0.3 GPa, and another, PET-MAD, annealed them. VASP, in r²SCAN+rVV10 without spin, then relaxed each glass's atoms and volume at 0 K. The melts were cooled under a load, which was chosen to bring six trial glasses near their measured densities. So fast a quench leaves more disorder than a real glass has, and the composition may really crystallise or unmix.", "cell": "Number 1 of 6. One cell's values scatter about the glass's.", "atoms_in_the_cell": {"As": 26, "Ge": 26, "S": 25, "Se": 19}, "structure": {"method": "A learned potential's quench, last relaxed in r²SCAN+rVV10 by our DFT code.", "cubic_cell_side_angstrom": 13.621, "positions_angstrom": {"As": [[11.57, 2.21, 13.26], [0.34, 12.15, 3.56], [3.01, 10.6, 9.92], [7.36, 2.56, 11.42], [2.44, 7.33, 8.75], [0.97, 10.49, 1.9], [9.2, 11.36, 0.07], [10.05, 2.42, 3.36], [1.81, 9.65, 7.91], [2.25, 11.68, 0.18], [13.16, 5.81, 6.61], [11.81, 2.59, 5.13], [0.25, 12.27, 12.47], [12.68, 10.5, 0.25], [0.38, 0.65, 2.5], [4.08, 8.41, 10.3], [12.64, 0.11, 0.46], [11.17, 12.02, 1.47], [4.49, 5.15, 5.63], [11.66, 9.79, 6.75], [10.85, 0.8, 6.6], [2.51, 6.77, 4.23], [11.01, 4.73, 6.12], [9.8, 10.98, 11.33], [4.67, 11.21, 8.2], [3.09, 3.49, 6.98]], "Ge": [[10.36, 7.86, 13.01], [10.56, 1.35, 11.19], [1.84, 6.46, 1.76], [6.3, 10.51, 4.19], [12.43, 3.83, 10.25], [4.94, 6.24, 0.79], [7.14, 7.42, 11.82], [11.26, 5.58, 3.86], [13.45, 6.79, 12.0], [2.42, 0.23, 1.2], [2.8, 13.26, 7.05], [5.64, 9.06, 7.13], [6.61, 12.26, 9.46], [6.64, 4.65, 6.74], [12.69, 7.95, 5.49], [8.15, 9.7, 6.83], [8.01, 2.28, 4.77], [0.88, 5.01, 4.72], [7.49, 5.39, 3.54], [13.57, 0.77, 8.72], [4.92, 1.33, 12.79], [2.67, 7.75, 12.15], [5.79, 12.82, 1.69], [4.53, 6.81, 7.52], [7.93, 13.54, 4.41], [7.45, 10.26, 10.77]], "S": [[10.9, 9.03, 11.21], [2.03, 0.21, 9.22], [4.85, 9.11, 5.01], [1.79, 3.02, 5.14], [8.86, 6.25, 12.65], [13.37, 2.98, 12.12], [9.96, 8.39, 7.36], [10.29, 3.28, 10.1], [8.38, 9.84, 4.56], [7.86, 13.53, 2.17], [7.92, 6.21, 5.53], [12.11, 6.65, 0.15], [7.65, 8.19, 9.8], [13.51, 3.02, 8.47], [1.76, 5.68, 12.22], [11.31, 7.76, 3.69], [2.79, 1.71, 13.13], [0.71, 8.84, 11.87], [6.55, 9.35, 12.71], [5.35, 1.83, 10.67], [9.57, 4.65, 2.59], [3.57, 4.76, 1.61], [5.56, 12.81, 13.09], [5.74, 10.62, 2.05], [8.53, 0.53, 11.51]], "Se": [[10.28, 13.06, 4.63], [8.08, 2.78, 7.09], [4.16, 0.47, 2.82], [9.6, 9.27, 1.15], [8.55, 11.73, 7.97], [1.21, 8.71, 4.88], [4.47, 1.54, 6.76], [11.81, 13.35, 9.99], [13.09, 13.44, 6.59], [6.0, 5.43, 8.88], [12.38, 6.18, 9.98], [6.3, 3.35, 3.53], [3.55, 8.24, 0.76], [5.44, 5.75, 12.13], [13.12, 4.51, 2.79], [6.73, 7.12, 2.14], [13.12, 9.57, 8.72], [6.04, 12.54, 5.36], [6.64, 2.68, 0.11]]}}, "density": {"method": "The volume that VASP's r²SCAN+rVV10 gave after the learned potential's quench.", "known_error": "It was about 4% under the measured density in 32 chalcogenide glasses and films.", "g_per_cm3": 4.03}, "thermal_conductivity": {"method": "Calculated by the harmonic theory of Allen and Feldman, in r²SCAN+rVV10 without spin, by our plane-wave PAW DFT code. That relaxed the cell's atoms again at its volume, to 0.003 eV/Å, and found its force constants by perturbation theory, at 300 eV and Γ. They were interpolated to 4×4×4 wavevectors, with the long-ranged forces of the Born charges. A mode's diffusivity sums its couplings to the others by the heat flux, and we gave that sum's delta function a Gaussian's standard deviation of 0.54 meV, which is four spacings of the lower half of the modes. The modes have Bose–Einstein statistics, and the structure is frozen at every temperature. Anharmonicity, the long free paths of sound waves, any electrons' heat and a film's interfaces are left out.", "known_error": "It usually reads low, and it failed its check on changes. For about 35 chalcogenide glasses and films at room temperature, it gave a median of about 0.75 of the measured value, and 0.6 to 1.15 for eight in ten. Most bulk selenides read about 0.7, as did Ge₂Sb₂Te₅, the best-measured film, while one laboratory's films and two Te-rich glasses mostly read high. It followed the changes among bulk Ge–Ga–Se glasses, but among like tellurides it did worse than assuming none. Other temperatures are unchecked, and many such glasses soften or crystallise below 600 K.", "at_300_k_w_per_m_k": 0.175, "along_x_y_and_z_at_300_k_w_per_m_k": [0.233, 0.143, 0.148], "by_temperature_w_per_m_k": {"100 K": 0.152, "150 K": 0.164, "200 K": 0.17, "250 K": 0.173, "300 K": 0.175, "400 K": 0.176, "500 K": 0.177, "600 K": 0.178}}, "dielectric_response": {"method": "Perturbation theory in r²SCAN+rVV10 by our DFT code, on one shifted k-point, with the ions' part from the harmonic modes at Γ. One soft mode can dominate that part in a cell.", "known_error": "These weren't checked against measurements, and defect levels in a quenched cell's gap can inflate them. In 99 chalcogenide cells the electronic constant was a median 6% above that of a method in VASP, and the static one 9%. In this cell, the program warned that the k-points may be too few for this response.", "electronic_dielectric_constant": 8.39, "static_dielectric_constant": 11.7, "mean_born_charges_e": {"As": 0.29, "Ge": 2.22, "S": -1.59, "Se": -1.35}}, "run_times": ["r²SCAN+rVV10 relaxation, perturbation theory with a field and Allen–Feldman sums in our DFT code (96 atoms): 695 s on 16 vCPUs (AMD EPYC)."]}